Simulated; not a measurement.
{"material": "amorphous Sr₀.₈Y₀.₂O₁.₁ on GaN", "family": "amorphous insulators on GaN and silicon carbide", "design": {"channel": "GaN", "host": "Sr", "guest": "Y", "share": 0.2, "nitrogen": 0}, "what": "one periodic stack of amorphous Sr₀.₈Y₀.₂O₁.₁ and GaN(0001), with two interfaces", "formula": "Ga120Sr40Y10H18N120O64", "method": "Quenched from the melt with the learned potential PET-MAD, and partly relaxed in r²SCAN with the channel's inner planes held. The barriers use this stack's line-up, HSE06 edges for the channel, and dielectric-dependent PBE0 edges for the vibrating glass. The channel is two mirrored halves, whose backs are capped with hydrogen and face each other across a gap.", "check_against_measurements": {"summary": "Barriers for holes were compared with 18 photoemission values from three groups, mostly of simple oxides on GaN. A change of insulator within one group's values was 0.63 eV off, against 1.03 eV for predicting no change, but among the metal oxides alone it was hardly better than predicting no change. Barriers for electrons failed the same check (1.6 eV off, no better than no change), and oxynitrides, the interface's own dipole and the other properties are unchecked.", "properties": {"barrier for holes": {"bar": "missed, with an error in a change of 0.63 eV, where 0.5 was allowed and predicting no change gives 1.03", "least_change_taken_as_resolved": "0.65 eV"}}, "failed": {"barrier for electrons": "an error in a change of 1.63 eV, against a bar of 0.50 and 1.60 for predicting no change"}}, "known_limit": "Against 12 measured cases on GaN and SiC, ten of this method's conduction edges were within about 0.8 eV, as often high as low. MgO's was about 3 eV too low, and that of an oxide of Al and Ti 1.5 eV too high. So a change in the barrier for electrons between insulators was no better than predicting none.", "caveats": ["By our own rule, a cell is partly crystallised if its cations' strongest Bragg peak is over half a perfect crystal's. Glassy ones have 0.15 to 0.4 of it, and some lie between.", "The hybrid's gaps of these glasses can miss those of real films by about 2 eV either way. Silica's is 9.9 eV against a measured 8.9 (Afanas'ev and Stesmans, 2000), and MgO's barriers on GaN are 2.3 eV for holes and 0.1 for electrons, against a measured 1.2 and 2.8 (Supardan and colleagues, 2019)."], "quench_ps": 13.8, "partly_crystallised": false, "strongest_bragg_peak_of_the_cations": 0.391, "barriers_ev": {"electrons": 1.701, "holes": -0.405}, "r2scan_gap_at_one_k_point_ev": 0.815, "largest_force_left_ev_angstrom": 0.13, "structure_from_learned_potential": {"lattice_angstrom": [[9.567, 5.524, 0.0], [-9.567, 5.524, 0.0], [0.0, 0.0, 51.788]], "sites_fractional": [["Ga", 0.0049, 0.499, 0.5438], ["Ga", 0.1675, 0.8301, 0.5431], ["Ga", 0.008, 0.0014, 0.5352], ["Ga", 0.1805, 0.3343, 0.5446], ["Ga", 0.3435, 0.6721, 0.5441], ["Ga", 0.352, 0.1605, 0.5415], ["Ga", 0.5025, 0.4997, 0.5443], ["Ga", 0.6673, 0.8364, 0.5351], ["Ga", 0.4982, 0.0172, 0.5419], ["Ga", 0.6643, 0.33, 0.5341], ["Ga", 0.834, 0.6761, 0.5442], ["Ga", 0.8339, 0.1698, 0.5438], ["N", 0.1708, 0.6645, 0.5305], ["N", 0.3262, 0.9895, 0.5269], ["N", 0.1795, 0.1662, 0.5304], ["N", 0.3402, 0.5041, 0.5305], ["N", 0.5051, 0.8474, 0.5304], ["N", 0.5, 0.3356, 0.5279], ["N", 0.6656, 0.668, 0.5293], ["N", 0.8392, 0.0035, 0.53], ["N", 0.6716, 0.1674, 0.5276], ["N", 0.8343, 0.503, 0.5312], ["N", 0.001, 0.8312, 0.5291], ["N", 0.0068, 0.3308, 0.5312], ["Ga", 0.1677, 0.6665, 0.4926], ["Ga", 0.3317, 0.9982, 0.4906], ["Ga", 0.1706, 0.1695, 0.4914], ["Ga", 0.3342, 0.5009, 0.4927], ["Ga", 0.4974, 0.8344, 0.4915], ["Ga", 0.4981, 0.3339, 0.4904], ["Ga", 0.666, 0.6641, 0.4913], ["Ga", 0.8342, 0.0022, 0.4904], ["Ga", 0.667, 0.1646, 0.4903], ["Ga", 0.8362, 0.5024, 0.4918], ["Ga", 0.0009, 0.8312, 0.4911], ["Ga", 0.0018, 0.3338, 0.4929], ["N", 0.0, 0.5, 0.4793], ["N", 0.1667, 0.8333, 0.4793], ["N", 0.0, 0.0, 0.4793], ["N", 0.1667, 0.3333, 0.4793], ["N", 0.3333, 0.6667, 0.4793], ["N", 0.3333, 0.1667, 0.4793], ["N", 0.5, 0.5, 0.4793], ["N", 0.6667, 0.8333, 0.4793], ["N", 0.5, 0.0, 0.4793], ["N", 0.6667, 0.3333, 0.4793], ["N", 0.8333, 0.6667, 0.4793], ["N", 0.8333, 0.1667, 0.4793], ["Ga", 0.0, 0.5, 0.4415], ["Ga", 0.1667, 0.8333, 0.4415], ["Ga", 0.0, 0.0, 0.4415], ["Ga", 0.1667, 0.3333, 0.4415], ["Ga", 0.3333, 0.6667, 0.4415], ["Ga", 0.3333, 0.1667, 0.4415], ["Ga", 0.5, 0.5, 0.4415], ["Ga", 0.6667, 0.8333, 0.4415], ["Ga", 0.5, 0.0, 0.4415], ["Ga", 0.6667, 0.3333, 0.4415], ["Ga", 0.8333, 0.6667, 0.4415], ["Ga", 0.8333, 0.1667, 0.4415], ["N", 0.1667, 0.6667, 0.4291], ["N", 0.3333, 1.0, 0.4291], ["N", 0.1667, 0.1667, 0.4291], ["N", 0.3333, 0.5, 0.4291], ["N", 0.5, 0.8333, 0.4291], ["N", 0.5, 0.3333, 0.4291], ["N", 0.6667, 0.6667, 0.4291], ["N", 0.8333, 1.0, 0.4291], ["N", 0.6667, 0.1667, 0.4291], ["N", 0.8333, 0.5, 0.4291], ["N", 0.0, 0.8333, 0.4291], ["N", 1.0, 0.3333, 0.4291], ["Ga", 0.1667, 0.6667, 0.3913], ["Ga", 0.3333, 1.0, 0.3913], ["Ga", 0.1667, 0.1667, 0.3913], ["Ga", 0.3333, 0.5, 0.3913], ["Ga", 0.5, 0.8333, 0.3913], ["Ga", 0.5, 0.3333, 0.3913], ["Ga", 0.6667, 0.6667, 0.3913], ["Ga", 0.8333, 1.0, 0.3913], ["Ga", 0.6667, 0.1667, 0.3913], ["Ga", 0.8333, 0.5, 0.3913], ["Ga", 0.0, 0.8333, 0.3913], ["Ga", 1.0, 0.3333, 0.3913], ["N", 0.0, 0.5, 0.379], ["N", 0.1667, 0.8333, 0.379], ["N", 0.0, 0.0, 0.379], ["N", 0.1667, 0.3333, 0.379], ["N", 0.3333, 0.6667, 0.379], ["N", 0.3333, 0.1667, 0.379], ["N", 0.5, 0.5, 0.379], ["N", 0.6667, 0.8333, 0.379], ["N", 0.5, 0.0, 0.379], ["N", 0.6667, 0.3333, 0.379], ["N", 0.8333, 0.6667, 0.379], ["N", 0.8333, 0.1667, 0.379], ["Ga", 0.0, 0.5, 0.3412], ["Ga", 0.1667, 0.8333, 0.3412], ["Ga", 0.0, 0.0, 0.3412], ["Ga", 0.1667, 0.3333, 0.3412], ["Ga", 0.3333, 0.6667, 0.3412], ["Ga", 0.3333, 0.1667, 0.3412], ["Ga", 0.5, 0.5, 0.3412], ["Ga", 0.6667, 0.8333, 0.3412], ["Ga", 0.5, 0.0, 0.3412], ["Ga", 0.6667, 0.3333, 0.3412], ["Ga", 0.8333, 0.6667, 0.3412], ["Ga", 0.8333, 0.1667, 0.3412], ["N", 0.1667, 0.6667, 0.3288], ["N", 0.3333, 1.0, 0.3288], ["N", 0.1667, 0.1667, 0.3288], ["N", 0.3333, 0.5, 0.3288], ["N", 0.5, 0.8333, 0.3288], ["N", 0.5, 0.3333, 0.3288], ["N", 0.6667, 0.6667, 0.3288], ["N", 0.8333, 1.0, 0.3288], ["N", 0.6667, 0.1667, 0.3288], ["N", 0.8333, 0.5, 0.3288], ["N", 0.0, 0.8333, 0.3288], ["N", 1.0, 0.3333, 0.3288], ["H", 0.3333, 1.0, 0.3091], ["H", 0.1667, 0.1667, 0.3091], ["H", 0.3333, 0.5, 0.3091], ["H", 0.5, 0.8333, 0.3091], ["H", 0.6667, 0.6667, 0.3091], ["H", 0.6667, 0.1667, 0.3091], ["H", 0.8333, 0.5, 0.3091], ["H", 0.0, 0.8333, 0.3091], ["H", 1.0, 0.3333, 0.3091], ["Ga", 0.9987, 0.5051, 0.996], ["Ga", 0.1582, 0.8499, 0.0018], ["Ga", 0.0203, 0.0001, 0.002], ["Ga", 0.1627, 0.3297, 0.0001], ["Ga", 0.3328, 0.6608, 0.9976], ["Ga", 0.3368, 0.1651, 0.0101], ["Ga", 0.4919, 0.4908, 0.9967], ["Ga", 0.669, 0.8404, 0.9978], ["Ga", 0.4864, 0.9876, 0.9979], ["Ga", 0.6652, 0.3222, 0.9971], ["Ga", 0.8236, 0.6616, 0.998], ["Ga", 0.8364, 0.1663, 0.0065], ["N", 0.1653, 0.6752, 0.0092], ["N", 0.3327, 0.9969, 0.015], ["N", 0.1716, 0.1696, 0.0152], ["N", 0.329, 0.4943, 0.012], ["N", 0.4983, 0.8298, 0.0115], ["N", 0.5063, 0.3326, 0.0121], ["N", 0.658, 0.6645, 0.0101], ["N", 0.8457, 0.0019, 0.0115], ["N", 0.6614, 0.1552, 0.0114], ["N", 0.8283, 0.4949, 0.0102], ["N", 0.984, 0.8214, 0.0147], ["N", 0.9991, 0.3402, 0.012], ["Ga", 0.1668, 0.6672, 0.0487], ["Ga", 0.3336, 0.997, 0.0522], ["Ga", 0.1652, 0.1674, 0.0523], ["Ga", 0.334, 0.5001, 0.0495], ["Ga", 0.4996, 0.8322, 0.0492], ["Ga", 0.5044, 0.3376, 0.0507], ["Ga", 0.6657, 0.6665, 0.0486], ["Ga", 0.8339, 0.9976, 0.0505], ["Ga", 0.6637, 0.1654, 0.0501], ["Ga", 0.8336, 0.5001, 0.0487], ["Ga", 0.9973, 0.8305, 0.0514], ["Ga", 0.0018, 0.3369, 0.0505], ["N", 0.0, 0.5, 0.0625], ["N", 0.1667, 0.8333, 0.0625], ["N", 0.0, 0.0, 0.0625], ["N", 0.1667, 0.3333, 0.0625], ["N", 0.3333, 0.6667, 0.0625], ["N", 0.3333, 0.1667, 0.0625], ["N", 0.5, 0.5, 0.0625], ["N", 0.6667, 0.8333, 0.0625], ["N", 0.5, 0.0, 0.0625], ["N", 0.6667, 0.3333, 0.0625], ["N", 0.8333, 0.6667, 0.0625], ["N", 0.8333, 0.1667, 0.0625], ["Ga", 0.0, 0.5, 0.1003], ["Ga", 0.1667, 0.8333, 0.1003], ["Ga", 0.0, 0.0, 0.1003], ["Ga", 0.1667, 0.3333, 0.1003], ["Ga", 0.3333, 0.6667, 0.1003], ["Ga", 0.3333, 0.1667, 0.1003], ["Ga", 0.5, 0.5, 0.1003], ["Ga", 0.6667, 0.8333, 0.1003], ["Ga", 0.5, 0.0, 0.1003], ["Ga", 0.6667, 0.3333, 0.1003], ["Ga", 0.8333, 0.6667, 0.1003], ["Ga", 0.8333, 0.1667, 0.1003], ["N", 0.1667, 0.6667, 0.1127], ["N", 0.3333, 1.0, 0.1127], ["N", 0.1667, 0.1667, 0.1127], ["N", 0.3333, 0.5, 0.1127], ["N", 0.5, 0.8333, 0.1127], ["N", 0.5, 0.3333, 0.1127], ["N", 0.6667, 0.6667, 0.1127], ["N", 0.8333, 1.0, 0.1127], ["N", 0.6667, 0.1667, 0.1127], ["N", 0.8333, 0.5, 0.1127], ["N", 0.0, 0.8333, 0.1127], ["N", 1.0, 0.3333, 0.1127], ["Ga", 0.1667, 0.6667, 0.1505], ["Ga", 0.3333, 1.0, 0.1505], ["Ga", 0.1667, 0.1667, 0.1505], ["Ga", 0.3333, 0.5, 0.1505], ["Ga", 0.5, 0.8333, 0.1505], ["Ga", 0.5, 0.3333, 0.1505], ["Ga", 0.6667, 0.6667, 0.1505], ["Ga", 0.8333, 1.0, 0.1505], ["Ga", 0.6667, 0.1667, 0.1505], ["Ga", 0.8333, 0.5, 0.1505], ["Ga", 0.0, 0.8333, 0.1505], ["Ga", 1.0, 0.3333, 0.1505], ["N", 0.0, 0.5, 0.1628], ["N", 0.1667, 0.8333, 0.1628], ["N", 0.0, 0.0, 0.1628], ["N", 0.1667, 0.3333, 0.1628], ["N", 0.3333, 0.6667, 0.1628], ["N", 0.3333, 0.1667, 0.1628], ["N", 0.5, 0.5, 0.1628], ["N", 0.6667, 0.8333, 0.1628], ["N", 0.5, 0.0, 0.1628], ["N", 0.6667, 0.3333, 0.1628], ["N", 0.8333, 0.6667, 0.1628], ["N", 0.8333, 0.1667, 0.1628], ["Ga", 0.0, 0.5, 0.2006], ["Ga", 0.1667, 0.8333, 0.2006], ["Ga", 0.0, 0.0, 0.2006], ["Ga", 0.1667, 0.3333, 0.2006], ["Ga", 0.3333, 0.6667, 0.2006], ["Ga", 0.3333, 0.1667, 0.2006], ["Ga", 0.5, 0.5, 0.2006], ["Ga", 0.6667, 0.8333, 0.2006], ["Ga", 0.5, 0.0, 0.2006], ["Ga", 0.6667, 0.3333, 0.2006], ["Ga", 0.8333, 0.6667, 0.2006], ["Ga", 0.8333, 0.1667, 0.2006], ["N", 0.1667, 0.6667, 0.213], ["N", 0.3333, 1.0, 0.213], ["N", 0.1667, 0.1667, 0.213], ["N", 0.3333, 0.5, 0.213], ["N", 0.5, 0.8333, 0.213], ["N", 0.5, 0.3333, 0.213], ["N", 0.6667, 0.6667, 0.213], ["N", 0.8333, 1.0, 0.213], ["N", 0.6667, 0.1667, 0.213], ["N", 0.8333, 0.5, 0.213], ["N", 0.0, 0.8333, 0.213], ["N", 1.0, 0.3333, 0.213], ["H", 0.3333, 1.0, 0.2327], ["H", 0.1667, 0.1667, 0.2327], ["H", 0.3333, 0.5, 0.2327], ["H", 0.5, 0.8333, 0.2327], ["H", 0.6667, 0.6667, 0.2327], ["H", 0.6667, 0.1667, 0.2327], ["H", 0.8333, 0.5, 0.2327], ["H", 0.0, 0.8333, 0.2327], ["H", 1.0, 0.3333, 0.2327], ["Sr", 0.9127, 0.9091, 0.9444], ["Sr", 0.8708, 0.3452, 0.8717], ["O", 0.0017, 0.4991, 0.579], ["O", 0.1776, 0.5059, 0.6281], ["Sr", 0.9157, 0.72, 0.8805], ["O", 0.5287, 0.4744, 0.5777], ["O", 0.8427, 0.5473, 0.6297], ["O", 0.062, 0.2917, 0.7514], ["Sr", 0.0707, 0.3588, 0.9336], ["Sr", 0.0088, 0.5317, 0.6563], ["Sr", 0.6454, 0.0646, 0.9394], ["O", 0.6761, 0.9601, 0.805], ["Sr", 0.3622, 0.1661, 0.669], ["Sr", 0.1356, 0.5443, 0.7628], ["Sr", 0.2869, 0.4763, 0.6669], ["O", 0.0211, 0.8754, 0.7324], ["O", 0.3491, 0.4178, 0.8237], ["O", 0.965, 0.5903, 0.745], ["Sr", 0.818, 0.3843, 0.7209], ["O", 0.3607, 0.2535, 0.8718], ["O", 0.2669, 0.9521, 0.6917], ["O", 0.1137, 0.2547, 0.9682], ["O", 0.3513, 0.1961, 0.7569], ["O", 0.7937, 0.8472, 0.9039], ["Sr", 0.3289, 0.0149, 0.6081], ["Y", 0.9382, 0.5918, 0.81], ["O", 0.74, 0.0018, 0.8626], ["O", 0.9748, 0.8064, 0.7993], ["Y", 0.6163, 0.7859, 0.8743], ["O", 0.784, 0.4822, 0.9003], ["Y", 0.1971, 0.2411, 0.8467], ["O", 0.5855, 0.2935, 0.6952], ["Sr", 0.7166, 0.0033, 0.67], ["Y", 0.3829, 0.3511, 0.609], ["O", 0.7086, 0.5182, 0.7949], ["O", 0.2241, 0.146, 0.6277], ["O", 0.7975, 0.1572, 0.5776], ["O", 0.1517, 0.7881, 0.9058], ["O", 0.4678, 0.4468, 0.9625], ["Sr", 0.2806, 0.207, 0.9507], ["O", 0.8567, 0.2002, 0.9141], ["Sr", 0.4393, 0.7034, 0.7251], ["Sr", 0.528, 0.6684, 0.941], ["Sr", 0.1845, 0.9304, 0.7701], ["O", 0.916, 0.6166, 0.6893], ["O", 0.449, 0.7501, 0.9047], ["O", 0.3869, 0.5994, 0.7732], ["Sr", 0.4322, 0.8363, 0.786], ["O", 0.6918, 0.8887, 0.9633], ["O", 0.6716, 0.2931, 0.9622], ["Sr", 0.3496, 0.8295, 0.6658], ["Sr", 0.2475, 0.317, 0.7807], ["O", 0.1766, 0.7838, 0.6309], ["O", 0.5303, 0.9235, 0.6315], ["Sr", 0.0975, 0.1347, 0.7226], ["O", 0.2881, 0.2999, 0.6928], ["O", 0.181, 0.719, 0.7999], ["Y", 0.9331, 0.0797, 0.8891], ["Sr", 0.2217, 0.7643, 0.9475], ["Sr", 0.8816, 0.9389, 0.8236], ["Sr", 0.8238, 0.6882, 0.7582], ["Sr", 0.5553, 0.6158, 0.8105], ["O", 0.1751, 0.8409, 0.5778], ["O", 0.0455, 0.6333, 0.8507], ["O", 0.4707, 0.1335, 0.567], ["O", 0.2176, 0.6211, 0.6923], ["O", 0.6825, 0.216, 0.7533], ["O", 0.4272, 0.7393, 0.8466], ["Y", 0.8019, 0.4847, 0.9416], ["Sr", 0.6712, 0.1489, 0.6159], ["O", 0.8768, 0.2167, 0.6413], ["O", 0.9976, 0.5086, 0.9596], ["O", 0.3829, 0.6996, 0.5785], ["O", 0.0782, 0.1502, 0.8098], ["O", 0.4204, 0.0246, 0.8075], ["Y", 0.114, 0.7519, 0.7143], ["Sr", 0.0169, 0.3082, 0.6016], ["O", 0.0973, 0.1106, 0.9193], ["O", 0.9852, 0.4269, 0.8009], ["O", 0.9224, 0.0368, 0.6915], ["O", 0.4773, 0.5172, 0.6379], ["Sr", 0.8664, 0.1974, 0.7818], ["O", 0.5307, 0.274, 0.6228], ["Sr", 0.4766, 0.0562, 0.7239], ["O", 0.6947, 0.6682, 0.8528], ["Sr", 0.6615, 0.4765, 0.6596], ["O", 0.4313, 0.9707, 0.9643], ["O", 0.3787, 0.9598, 0.8656], ["O", 0.0546, 0.9954, 0.8617], ["Sr", 0.5873, 0.4021, 0.8605], ["O", 0.0646, 0.299, 0.8687], ["Sr", 0.9613, 0.7865, 0.617], ["Sr", 0.1996, 0.5401, 0.8272], ["Y", 0.5736, 0.0291, 0.8382], ["Y", 0.2938, 0.7559, 0.8791], ["Sr", 0.8383, 0.7907, 0.6956], ["O", 0.5361, 0.9065, 0.6994], ["O", 0.6767, 0.2557, 0.8418], ["O", 0.8278, 0.6971, 0.5782], ["O", 0.1301, 0.966, 0.9747], ["Sr", 0.2013, 0.9002, 0.8302], ["Sr", 0.0075, 0.0924, 0.6499], ["Sr", 0.2424, 0.0398, 0.8921], ["Y", 0.1957, 0.6625, 0.5999], ["Sr", 0.4766, 0.3836, 0.7242], ["O", 0.2077, 0.3135, 0.5784], ["Sr", 0.5868, 0.7419, 0.6144], ["Sr", 0.7377, 0.4571, 0.5917], ["O", 0.6307, 0.6352, 0.7208], ["Sr", 0.5651, 0.2575, 0.788], ["O", 0.3009, 0.8229, 0.7443], ["O", 0.3245, 0.6353, 0.9629], ["O", 0.8267, 0.6693, 0.9621], ["O", 0.8093, 0.8539, 0.6417]]}, "structure_after_r2scan": {"lattice_angstrom": [[9.567, 5.524, 0.0], [-9.567, 5.524, 0.0], [0.0, 0.0, 51.788]], "sites_fractional": [["Ga", 0.9997, 0.4995, 0.5442], ["Ga", 0.1685, 0.8329, 0.5427], ["Ga", 0.0066, 0.9997, 0.5362], ["Ga", 0.1768, 0.3359, 0.5448], ["Ga", 0.3389, 0.6712, 0.5449], ["Ga", 0.3508, 0.1646, 0.5407], ["Ga", 0.5, 0.5004, 0.544], ["Ga", 0.6677, 0.8355, 0.5362], ["Ga", 0.5019, 0.0175, 0.5413], ["Ga", 0.6518, 0.3173, 0.5385], ["Ga", 0.8327, 0.6746, 0.544], ["Ga", 0.834, 0.1703, 0.5438], ["N", 0.1679, 0.6651, 0.5305], ["N", 0.3301, 0.9939, 0.5273], ["N", 0.1768, 0.1664, 0.5306], ["N", 0.3375, 0.5051, 0.5305], ["N", 0.5038, 0.8446, 0.5308], ["N", 0.499, 0.3378, 0.5276], ["N", 0.6647, 0.6678, 0.5291], ["N", 0.8389, 0.0032, 0.53], ["N", 0.6733, 0.1665, 0.5271], ["N", 0.8261, 0.4969, 0.532], ["N", 0.001, 0.8309, 0.5289], ["N", 0.0054, 0.3333, 0.5311], ["Ga", 0.167, 0.666, 0.4929], ["Ga", 0.3322, 0.9987, 0.4908], ["Ga", 0.1701, 0.1693, 0.4918], ["Ga", 0.334, 0.501, 0.4929], ["Ga", 0.4977, 0.8343, 0.4919], ["Ga", 0.4996, 0.3346, 0.4908], ["Ga", 0.666, 0.6644, 0.4915], ["Ga", 0.834, 0.0022, 0.4909], ["Ga", 0.6676, 0.1662, 0.4905], ["Ga", 0.8332, 0.4998, 0.4929], ["Ga", 0.0005, 0.8311, 0.4913], ["Ga", 0.0015, 0.3343, 0.4932], ["N", 0.0, 0.5, 0.4793], ["N", 0.1667, 0.8333, 0.4793], ["N", 0.0, 0.0, 0.4793], ["N", 0.1667, 0.3333, 0.4793], ["N", 0.3333, 0.6667, 0.4793], ["N", 0.3333, 0.1667, 0.4793], ["N", 0.5, 0.5, 0.4793], ["N", 0.6667, 0.8333, 0.4793], ["N", 0.5, 0.0, 0.4793], ["N", 0.6667, 0.3333, 0.4793], ["N", 0.8333, 0.6667, 0.4793], ["N", 0.8333, 0.1667, 0.4793], ["Ga", 0.0, 0.5, 0.4415], ["Ga", 0.1667, 0.8333, 0.4415], ["Ga", 0.0, 0.0, 0.4415], ["Ga", 0.1667, 0.3333, 0.4415], ["Ga", 0.3333, 0.6667, 0.4415], ["Ga", 0.3333, 0.1667, 0.4415], ["Ga", 0.5, 0.5, 0.4415], ["Ga", 0.6667, 0.8333, 0.4415], ["Ga", 0.5, 0.0, 0.4415], ["Ga", 0.6667, 0.3333, 0.4415], ["Ga", 0.8333, 0.6667, 0.4415], ["Ga", 0.8333, 0.1667, 0.4415], ["N", 0.1667, 0.6667, 0.4291], ["N", 0.3333, 1.0, 0.4291], ["N", 0.1667, 0.1667, 0.4291], ["N", 0.3333, 0.5, 0.4291], ["N", 0.5, 0.8333, 0.4291], ["N", 0.5, 0.3333, 0.4291], ["N", 0.6667, 0.6667, 0.4291], ["N", 0.8333, 1.0, 0.4291], ["N", 0.6667, 0.1667, 0.4291], ["N", 0.8333, 0.5, 0.4291], ["N", 0.0, 0.8333, 0.4291], ["N", 1.0, 0.3333, 0.4291], ["Ga", 0.1667, 0.6667, 0.3913], ["Ga", 0.3333, 1.0, 0.3913], ["Ga", 0.1667, 0.1667, 0.3913], ["Ga", 0.3333, 0.5, 0.3913], ["Ga", 0.5, 0.8333, 0.3913], ["Ga", 0.5, 0.3333, 0.3913], ["Ga", 0.6667, 0.6667, 0.3913], ["Ga", 0.8333, 1.0, 0.3913], ["Ga", 0.6667, 0.1667, 0.3913], ["Ga", 0.8333, 0.5, 0.3913], ["Ga", 0.0, 0.8333, 0.3913], ["Ga", 1.0, 0.3333, 0.3913], ["N", 0.0, 0.5, 0.379], ["N", 0.1667, 0.8333, 0.379], ["N", 0.0, 0.0, 0.379], ["N", 0.1667, 0.3333, 0.379], ["N", 0.3333, 0.6667, 0.379], ["N", 0.3333, 0.1667, 0.379], ["N", 0.5, 0.5, 0.379], ["N", 0.6667, 0.8333, 0.379], ["N", 0.5, 0.0, 0.379], ["N", 0.6667, 0.3333, 0.379], ["N", 0.8333, 0.6667, 0.379], ["N", 0.8333, 0.1667, 0.379], ["Ga", 0.0, 0.5, 0.3412], ["Ga", 0.1667, 0.8333, 0.3412], ["Ga", 0.0, 0.0, 0.3412], ["Ga", 0.1667, 0.3333, 0.3412], ["Ga", 0.3333, 0.6667, 0.3412], ["Ga", 0.3333, 0.1667, 0.3412], ["Ga", 0.5, 0.5, 0.3412], ["Ga", 0.6667, 0.8333, 0.3412], ["Ga", 0.5, 0.0, 0.3412], ["Ga", 0.6667, 0.3333, 0.3412], ["Ga", 0.8333, 0.6667, 0.3412], ["Ga", 0.8333, 0.1667, 0.3412], ["N", 0.1667, 0.6667, 0.3288], ["N", 0.3333, 1.0, 0.3288], ["N", 0.1667, 0.1667, 0.3288], ["N", 0.3333, 0.5, 0.3288], ["N", 0.5, 0.8333, 0.3288], ["N", 0.5, 0.3333, 0.3288], ["N", 0.6667, 0.6667, 0.3288], ["N", 0.8333, 1.0, 0.3288], ["N", 0.6667, 0.1667, 0.3288], ["N", 0.8333, 0.5, 0.3288], ["N", 0.0, 0.8333, 0.3288], ["N", 1.0, 0.3333, 0.3288], ["H", 0.3333, 1.0, 0.3091], ["H", 0.1667, 0.1667, 0.3091], ["H", 0.3333, 0.5, 0.3091], ["H", 0.5, 0.8333, 0.3091], ["H", 0.6667, 0.6667, 0.3091], ["H", 0.6667, 0.1667, 0.3091], ["H", 0.8333, 0.5, 0.3091], ["H", 0.0, 0.8333, 0.3091], ["H", 1.0, 0.3333, 0.3091], ["Ga", 0.9999, 0.5067, 0.9955], ["Ga", 0.16, 0.852, 0.0005], ["Ga", 0.0202, 0.0032, 0.0017], ["Ga", 0.1637, 0.3342, 1.0], ["Ga", 0.3338, 0.6637, 0.9983], ["Ga", 0.3327, 0.1642, 0.0073], ["Ga", 0.4918, 0.4931, 0.9965], ["Ga", 0.6673, 0.8399, 0.9982], ["Ga", 0.4857, 0.9883, 0.9982], ["Ga", 0.6655, 0.3242, 0.9974], ["Ga", 0.824, 0.6619, 0.9982], ["Ga", 0.8372, 0.1678, 0.0057], ["N", 0.1656, 0.6767, 0.0093], ["N", 0.3318, 0.9988, 0.0147], ["N", 0.171, 0.1727, 0.015], ["N", 0.3301, 0.4966, 0.0124], ["N", 0.4988, 0.832, 0.0122], ["N", 0.5035, 0.3318, 0.0117], ["N", 0.6585, 0.6652, 0.0105], ["N", 0.8453, 0.0029, 0.0116], ["N", 0.6619, 0.1563, 0.0116], ["N", 0.8295, 0.4961, 0.0106], ["N", 0.9864, 0.8239, 0.0142], ["N", 0.9989, 0.3414, 0.0122], ["Ga", 0.1665, 0.6679, 0.0483], ["Ga", 0.3334, 0.998, 0.0516], ["Ga", 0.166, 0.1679, 0.0518], ["Ga", 0.334, 0.5001, 0.0495], ["Ga", 0.4996, 0.8327, 0.0493], ["Ga", 0.5031, 0.3363, 0.05], ["Ga", 0.6654, 0.6663, 0.0485], ["Ga", 0.8343, 0.9981, 0.0502], ["Ga", 0.6639, 0.1653, 0.0498], ["Ga", 0.8338, 0.5001, 0.0485], ["Ga", 0.9976, 0.8307, 0.0508], ["Ga", 0.0017, 0.337, 0.0502], ["N", 0.0, 0.5, 0.0625], ["N", 0.1667, 0.8333, 0.0625], ["N", 0.0, 0.0, 0.0625], ["N", 0.1667, 0.3333, 0.0625], ["N", 0.3333, 0.6667, 0.0625], ["N", 0.3333, 0.1667, 0.0625], ["N", 0.5, 0.5, 0.0625], ["N", 0.6667, 0.8333, 0.0625], ["N", 0.5, 0.0, 0.0625], ["N", 0.6667, 0.3333, 0.0625], ["N", 0.8333, 0.6667, 0.0625], ["N", 0.8333, 0.1667, 0.0625], ["Ga", 0.0, 0.5, 0.1003], ["Ga", 0.1667, 0.8333, 0.1003], ["Ga", 0.0, 0.0, 0.1003], ["Ga", 0.1667, 0.3333, 0.1003], ["Ga", 0.3333, 0.6667, 0.1003], ["Ga", 0.3333, 0.1667, 0.1003], ["Ga", 0.5, 0.5, 0.1003], ["Ga", 0.6667, 0.8333, 0.1003], ["Ga", 0.5, 0.0, 0.1003], ["Ga", 0.6667, 0.3333, 0.1003], ["Ga", 0.8333, 0.6667, 0.1003], ["Ga", 0.8333, 0.1667, 0.1003], ["N", 0.1667, 0.6667, 0.1127], ["N", 0.3333, 1.0, 0.1127], ["N", 0.1667, 0.1667, 0.1127], ["N", 0.3333, 0.5, 0.1127], ["N", 0.5, 0.8333, 0.1127], ["N", 0.5, 0.3333, 0.1127], ["N", 0.6667, 0.6667, 0.1127], ["N", 0.8333, 1.0, 0.1127], ["N", 0.6667, 0.1667, 0.1127], ["N", 0.8333, 0.5, 0.1127], ["N", 0.0, 0.8333, 0.1127], ["N", 1.0, 0.3333, 0.1127], ["Ga", 0.1667, 0.6667, 0.1505], ["Ga", 0.3333, 1.0, 0.1505], ["Ga", 0.1667, 0.1667, 0.1505], ["Ga", 0.3333, 0.5, 0.1505], ["Ga", 0.5, 0.8333, 0.1505], ["Ga", 0.5, 0.3333, 0.1505], ["Ga", 0.6667, 0.6667, 0.1505], ["Ga", 0.8333, 1.0, 0.1505], ["Ga", 0.6667, 0.1667, 0.1505], ["Ga", 0.8333, 0.5, 0.1505], ["Ga", 0.0, 0.8333, 0.1505], ["Ga", 1.0, 0.3333, 0.1505], ["N", 0.0, 0.5, 0.1628], ["N", 0.1667, 0.8333, 0.1628], ["N", 0.0, 0.0, 0.1628], ["N", 0.1667, 0.3333, 0.1628], ["N", 0.3333, 0.6667, 0.1628], ["N", 0.3333, 0.1667, 0.1628], ["N", 0.5, 0.5, 0.1628], ["N", 0.6667, 0.8333, 0.1628], ["N", 0.5, 0.0, 0.1628], ["N", 0.6667, 0.3333, 0.1628], ["N", 0.8333, 0.6667, 0.1628], ["N", 0.8333, 0.1667, 0.1628], ["Ga", 0.0, 0.5, 0.2006], ["Ga", 0.1667, 0.8333, 0.2006], ["Ga", 0.0, 0.0, 0.2006], ["Ga", 0.1667, 0.3333, 0.2006], ["Ga", 0.3333, 0.6667, 0.2006], ["Ga", 0.3333, 0.1667, 0.2006], ["Ga", 0.5, 0.5, 0.2006], ["Ga", 0.6667, 0.8333, 0.2006], ["Ga", 0.5, 0.0, 0.2006], ["Ga", 0.6667, 0.3333, 0.2006], ["Ga", 0.8333, 0.6667, 0.2006], ["Ga", 0.8333, 0.1667, 0.2006], ["N", 0.1667, 0.6667, 0.213], ["N", 0.3333, 1.0, 0.213], ["N", 0.1667, 0.1667, 0.213], ["N", 0.3333, 0.5, 0.213], ["N", 0.5, 0.8333, 0.213], ["N", 0.5, 0.3333, 0.213], ["N", 0.6667, 0.6667, 0.213], ["N", 0.8333, 1.0, 0.213], ["N", 0.6667, 0.1667, 0.213], ["N", 0.8333, 0.5, 0.213], ["N", 0.0, 0.8333, 0.213], ["N", 1.0, 0.3333, 0.213], ["H", 0.3333, 1.0, 0.2327], ["H", 0.1667, 0.1667, 0.2327], ["H", 0.3333, 0.5, 0.2327], ["H", 0.5, 0.8333, 0.2327], ["H", 0.6667, 0.6667, 0.2327], ["H", 0.6667, 0.1667, 0.2327], ["H", 0.8333, 0.5, 0.2327], ["H", 0.0, 0.8333, 0.2327], ["H", 1.0, 0.3333, 0.2327], ["Sr", 0.9008, 0.901, 0.9441], ["Sr", 0.852, 0.3568, 0.8712], ["O", 0.9964, 0.5072, 0.5793], ["O", 0.1604, 0.5219, 0.6293], ["Sr", 0.8792, 0.7214, 0.8807], ["O", 0.519, 0.4784, 0.5778], ["O", 0.8245, 0.5646, 0.6305], ["O", 0.0255, 0.286, 0.7563], ["Sr", 0.0615, 0.3504, 0.9305], ["Sr", 0.9936, 0.5559, 0.6572], ["Sr", 0.6429, 0.0698, 0.9403], ["O", 0.6549, 0.9911, 0.8059], ["Sr", 0.333, 0.1789, 0.6702], ["Sr", 0.0998, 0.5461, 0.7642], ["Sr", 0.2672, 0.492, 0.6681], ["O", 0.9867, 0.8829, 0.7338], ["O", 0.3167, 0.4216, 0.8277], ["O", 0.9346, 0.5991, 0.7453], ["Sr", 0.7771, 0.4026, 0.7205], ["O", 0.3302, 0.2699, 0.8831], ["O", 0.2339, 0.9628, 0.6925], ["O", 0.1168, 0.2684, 0.9678], ["O", 0.3154, 0.206, 0.7568], ["O", 0.7459, 0.8474, 0.9071], ["Sr", 0.3144, 0.0259, 0.6101], ["Y", 0.9134, 0.6034, 0.8116], ["O", 0.7021, 0.9977, 0.8639], ["O", 0.9267, 0.8091, 0.8004], ["Y", 0.5704, 0.7839, 0.8756], ["O", 0.7611, 0.4864, 0.901], ["Y", 0.1846, 0.2477, 0.8521], ["O", 0.5505, 0.3111, 0.6955], ["Sr", 0.6905, 0.0207, 0.671], ["Y", 0.3697, 0.36, 0.6096], ["O", 0.6782, 0.5221, 0.7961], ["O", 0.2039, 0.1574, 0.6279], ["O", 0.7968, 0.1578, 0.5776], ["O", 0.1135, 0.7857, 0.9069], ["O", 0.4686, 0.452, 0.9623], ["Sr", 0.2773, 0.2249, 0.9471], ["O", 0.8367, 0.2177, 0.9138], ["Sr", 0.4084, 0.7244, 0.7262], ["Sr", 0.5259, 0.6731, 0.9393], ["Sr", 0.1445, 0.9404, 0.7722], ["O", 0.8836, 0.6266, 0.6899], ["O", 0.3931, 0.7407, 0.9057], ["O", 0.3395, 0.5997, 0.7793], ["Sr", 0.3963, 0.8449, 0.7882], ["O", 0.6892, 0.8889, 0.9641], ["O", 0.6753, 0.2961, 0.9628], ["Sr", 0.3235, 0.8459, 0.6674], ["Sr", 0.2128, 0.3125, 0.7848], ["O", 0.1536, 0.7959, 0.6309], ["O", 0.5001, 0.9339, 0.6311], ["Sr", 0.0635, 0.1423, 0.7249], ["O", 0.246, 0.3034, 0.6929], ["O", 0.1429, 0.7325, 0.8002], ["Y", 0.8929, 0.0747, 0.8897], ["Sr", 0.2378, 0.7603, 0.9434], ["Sr", 0.8633, 0.9632, 0.8241], ["Sr", 0.7884, 0.6918, 0.7603], ["Sr", 0.528, 0.6139, 0.814], ["O", 0.1851, 0.8593, 0.577], ["O", 0.0211, 0.638, 0.8525], ["O", 0.4979, 0.1592, 0.5651], ["O", 0.1942, 0.637, 0.6932], ["O", 0.6424, 0.2348, 0.7531], ["O", 0.3991, 0.7539, 0.8468], ["Y", 0.8051, 0.4854, 0.9412], ["Sr", 0.6554, 0.1534, 0.6139], ["O", 0.855, 0.2207, 0.6407], ["O", 0.0017, 0.5105, 0.9597], ["O", 0.3694, 0.7006, 0.5792], ["O", 0.1151, 0.1201, 0.8152], ["O", 0.3941, 0.0373, 0.8088], ["Y", 0.0819, 0.7633, 0.7161], ["Sr", 0.0096, 0.3177, 0.603], ["O", 0.0589, 0.1131, 0.9207], ["O", 0.954, 0.4333, 0.8028], ["O", 0.8885, 0.0464, 0.6931], ["O", 0.4563, 0.5233, 0.6389], ["Sr", 0.8094, 0.2115, 0.7806], ["O", 0.5135, 0.2808, 0.6218], ["Sr", 0.4391, 0.0693, 0.7256], ["O", 0.6492, 0.6597, 0.8569], ["Sr", 0.6432, 0.4926, 0.6609], ["O", 0.4279, 0.97, 0.9649], ["O", 0.3344, 0.9657, 0.8659], ["O", 0.0148, 0.9919, 0.8658], ["Sr", 0.5594, 0.4011, 0.8677], ["O", 0.0283, 0.2856, 0.8686], ["Sr", 0.9391, 0.8019, 0.6188], ["Sr", 0.1829, 0.554, 0.8255], ["Y", 0.5414, 0.0372, 0.8397], ["Y", 0.2442, 0.7567, 0.877], ["Sr", 0.8045, 0.8017, 0.6976], ["O", 0.5067, 0.9241, 0.7], ["O", 0.6422, 0.2596, 0.8462], ["O", 0.8285, 0.7103, 0.5776], ["O", 0.1354, 0.9805, 0.9749], ["Sr", 0.1695, 0.9328, 0.8302], ["Sr", 0.9868, 0.1029, 0.6526], ["Sr", 0.2008, 0.0317, 0.8953], ["Y", 0.184, 0.6762, 0.6006], ["Sr", 0.4365, 0.3943, 0.725], ["O", 0.1965, 0.3164, 0.5787], ["Sr", 0.561, 0.7535, 0.6171], ["Sr", 0.7258, 0.4687, 0.593], ["O", 0.5915, 0.6459, 0.7218], ["Sr", 0.5224, 0.2673, 0.7892], ["O", 0.2692, 0.8339, 0.7452], ["O", 0.3356, 0.6415, 0.9642], ["O", 0.8256, 0.6658, 0.9627], ["O", 0.7826, 0.8645, 0.6432]]}, "definitions": "The barrier for holes is the channel's valence edge less the insulator's, and that for electrons is the insulator's conduction edge less the channel's. By our own rule, the glass's valence edge passes over one filled level for every 20 anions, which in oxides usually puts it 0.2 to 0.7 eV under the highest, and with nitrogen can put it further. Its conduction edge passes over up to as many empty levels that are spread over fewer than ten atoms.", "run_times": ["r²SCAN and HSE06 on the channel's crystal (4 atoms): 11 s on 16 vCPUs (Intel Xeon).", "melt, quench and vibrations of the glass with PET-MAD, 6 runs (105 atoms): 1,446 to 1,739 s each on 4 vCPUs (AMD EPYC).", "r²SCAN relaxation of the glass in the DFT code, 6 runs (105 atoms): 186 to 586 s each on 16 vCPUs (Intel Xeon).", "levels of the glass in the DFT code, once with HSE06 and twice with dielectric-dependent PBE0, 6 runs (105 atoms): 464 to 1,148 s each on 16 vCPUs (Intel Xeon).", "melt and quench of the insulator on the channel with PET-MAD, 10 runs (282 atoms): 878 to 1,743 s each on 16 vCPUs (AMD EPYC, Intel Xeon).", "r²SCAN relaxation of the stack in the DFT code, 10 runs (372 atoms): 611 to 2,356 s each on 16 vCPUs (Intel Xeon)."]}